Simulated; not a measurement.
{"case": "Ga in place of Ge or Si at the interface of Ti₅Si₃(0001) on Si₀.₅Ge₀.₅(111)", "method": "The results below are calculated by density functional theory, and not measured. Each follows the name of its functional. The learned potential PET-MAD relaxed 343 starting structures. From its lowest and displacements of the best, r²SCAN in our DFT code (PAW, 500 eV, Gaussian smearing of 0.1 eV) relaxed 29 to 0.02 eV/Å on a shifted 3×3 k-mesh, and gave the listed sites' values on 6×6. The slab has a dipole correction. Its two ends are held, at the distance that PET-MAD's relaxation or else the clean cell gave, unless r²SCAN's stress across it was over 0.3 GPa and so reset that. HSE06, also in our DFT code, ran on the whole cell at r²SCAN's structures. Its value is its difference from r²SCAN on 4×4, added to r²SCAN's. Taking that on 3×3 instead moves the energies and shifts that are given by up to 0.01 eV. For 5 of HSE06's sites our DFT code warned that a state with a gap or unpaired electrons might lie lower, which wasn't pursued. Band edges are the bulk crystal's in the same functional, placed in the cell by the potential at its atoms. For the lower density, only each region's lowest site, and any undistorted rival of a distorted one, were relaxed again by r²SCAN in a wider cell, with spin where they had it and values on 3×3. The meshes leave a change of under about 0.03 eV between the densities unresolved. A site has spin only where a moment is given. Nothing has spin–orbit coupling.", "check_against_measurements": "This method failed its check against measurements: r²SCAN missed 14 segregation and partition energies at silicides and germanides by 0.46 eV (root mean square), against 0.28 eV for guessing zero, though nearly all of those rest on one study each and about half weren't at equilibrium. Its shifts at the lowest site missed 22 measured changes in the effective barrier, mostly at unknown densities of dopant, by 0.26 eV, against 0.29 eV for guessing no change, and had the right sign for only 11 of the 15 that were 0.1 eV or more. No measurement tested the segregation energy from the semiconductor's interior, which site is lowest, the barriers themselves, or any value in HSE06 or at the lower density.", "numerical_checks": "In 24 cases at contacts, r²SCAN single points in VASP came within 0.08 eV of our DFT code's for one segregation energy each and any shift, and a finer k-mesh moved those by up to 0.04 eV. A longer search found no lower site for that energy but for a form of Se in Si that only a dense sheet can take. A slab thinner by a fifth moved four dopants' energies at one contact by up to 0.07 eV from the semiconductor's interior and 0.13 eV from the metal's.", "limits": "This is one ordered interface at 0 K, with one dopant atom in each cell. It has no steps, dislocations, vacancies, clusters or second phases, which can dominate a real sample, and nothing tests whether so much of the dopant would dissolve.", "interface": "Calculated figures here are r²SCAN's, unless another method is named. Ti₅Si₃ (Mn₅Si₃ type, space group P6_3/mcm, with a = 7.45 and c = 5.11 Å before straining) is laid with its (0001) face on Si₀.₅Ge₀.₅(111), and its [−1 0 1 0] direction along the semiconductor's [1 1 −2]. The semiconductor has r²SCAN's own lattice, and the contact is strained to fit it, by +5.4% both along that direction and across it. That leaves it under a mean tension of 11.2 GPa, which a relaxed film lacks. That stress lowers a dopant's energy inside the contact by about 0.35 eV for each 5 Å³ that it adds, and does the opposite for one that shrinks the crystal. This orientation was picked because it fits a small cell, and needn't be the one in which a real film grows. The SiGe is an ordered stand-in for the random alloy, in which every atom has two Si and two Ge neighbours. The Si₀.₅Ge₀.₅ ends in a plane of 2 Ge and 1 Si (a whole one has 4). The next plane has 3 Ti and 3 Si, and the one over it 2 Ti and 1 Si. At the interface, 1 Si lies off the contact's own sites, and is counted with it. The bonds from the semiconductor to the contact, up to 1.2 times the sum of the covalent radii, are 7 Ge–Ti of 2.62 to 3.10 Å, 5 Si–Ti of 2.62 to 2.94 Å, 3 Ge–Si of 2.55 to 2.77 Å and 1 Si–Si of 2.38 Å. The slab has 30 Å of the semiconductor under 15 Å of the contact. The contact's far face is held on the strained crystal's sites, and is bare. The clean slab is calculated without spin, though r²SCAN would give the contact moments of up to 0.6 μB an atom. Hydrogen closes every bond of the semiconductor's far face. The learned potential PET-MAD searched over where each crystal ends and how the two lie, with single atoms of Ti and Si added or removed, and r²SCAN relaxed 9 of its lowest structures. The lowest that stayed abrupt was taken. Short anneals with that potential then found no lower arrangement of the same atoms. The search may have missed a lower structure, and kept only abrupt ones, so any mixing or further reaction of the two crystals is left out. The structure wasn't compared with a measured one.", "definitions": "The segregation energy is that of the cell with Ga on the lowest site found at the interface, less that with it on the lowest found in one side's interior, both in place of Ge or Si. It is negative where the dopant prefers the interface, which reaches from about 4.2 Å under the boundary to 4.1 Å over it. The boundary is the height at which Si₀.₅Ge₀.₅, below, meets Ti₅Si₃. The energies in sites count from that lowest site at the interface. Every cell is neutral and has one dopant, so in an interior too the dopants form a sheet. Its carriers can pass to the other side, 1 to 2 nm away, so that reference isn't a bulk crystal's at a set Fermi level. The shift is the doped cell's barrier for electrons less the clean cell's, from the electrostatic potential at the deep atoms of each side, so that it includes any band bending in the first 1 to 2 nm. The barrier for holes changes by as much the other way. A barrier lies between the Fermi level and a band edge of bulk Si₀.₅Ge₀.₅, and is negative where the Fermi level is in that band. Ga was also tried in place of Ti or as an interstitial, with DFT only where the potential put that near the lowest. Sites that replace different atoms are compared at the chemical potentials that the crystals Si, Ge and Ti₅Si₃ set.", "warnings": ["In r²SCAN the fit leaves Ti₅Si₃ under a mean tension of 11.2 GPa, which can move a misfitting dopant's energy there by tenths of an eV from a relaxed film's.", "Some of these results are doubtful; see the notes after them."], "dopant_density_in_1e14_per_cm2": 1.88, "segregation_energy_eV": {"from the interior of Si₀.₅Ge₀.₅": {"r2SCAN": -0.77, "HSE06": -0.97}, "from the interior of Ti₅Si₃": {"r2SCAN": -0.96, "HSE06": -1.04}}, "electron_barrier_shift_eV": {"r2SCAN": 0.07, "HSE06": 0.08}, "lowest_site_at_the_interface": {"relaxed_in": "r2SCAN", "place": "the second atomic layer of Si₀.₅Ge₀.₅", "sort": "in place of Si", "height_over_the_boundary_A": -1.4, "neighbours": "1 Si at 2.45 Å, 2 Ge at 2.63 to 2.74 Å and 2 Ti at 2.81 to 2.82 Å", "replaces_atom": 73}, "partition_energy_eV": {"inside Ti₅Si₃ less inside Si₀.₅Ge₀.₅": {"r2SCAN": 0.19, "HSE06": 0.06}}, "barriers_eV": {"r2SCAN": {"clean": {"for electrons": 0.47, "for holes": 0.13}, "doped": {"for electrons": 0.54, "for holes": 0.06}}, "HSE06": {"clean": {"for electrons": 0.62, "for holes": 0.3}, "doped": {"for electrons": 0.7, "for holes": 0.22}}}, "at_a_lower_density_in_r2SCAN": {"dopant_density_in_1e14_per_cm2": 0.63, "segregation_energy_eV": {"from the interior of Si₀.₅Ge₀.₅": -0.67, "from the interior of Ti₅Si₃": -0.91}, "electron_barrier_shift_eV": 0.02, "neighbours_at_the_interface": "1 Si at 2.45 Å, 2 Ge at 2.64 to 2.67 Å and 2 Ti at 2.80 to 2.83 Å"}, "over_all_sorts_of_site_in_r2SCAN": {"lowest_sort": {"at the interface": "in place of Si", "inside Si₀.₅Ge₀.₅": "in place of Si", "inside Ti₅Si₃": "as an interstitial"}, "segregation_energy_eV": {"from the interior of Si₀.₅Ge₀.₅": -0.77, "from the interior of Ti₅Si₃": 0.06}, "electron_barrier_shift_eV": 0.07}, "sites": [{"relaxed_in": "r2SCAN", "place": "the interior of Si₀.₅Ge₀.₅", "sort": "in place of Ge", "height_over_the_boundary_A": -16.7, "neighbours": "2 Si at 2.37 to 2.39 Å and 2 Ge at 2.42 Å", "replaces_atom": 34, "counts_as_the_interface": false, "energy_eV": {"r2SCAN": 0.82}, "raises_the_upper_ends_levels_against_the_lowers_by_eV": {"r2SCAN": -0.32}}, {"relaxed_in": "r2SCAN", "place": "the interior of Si₀.₅Ge₀.₅", "sort": "in place of Si", "height_over_the_boundary_A": -16.6, "neighbours": "2 Si at 2.39 to 2.40 Å and 2 Ge at 2.41 to 2.43 Å", "replaces_atom": 36, "counts_as_the_interface": false, "energy_eV": {"r2SCAN": 0.77, "HSE06": 0.97}, "raises_the_upper_ends_levels_against_the_lowers_by_eV": {"r2SCAN": -0.32}}, {"relaxed_in": "r2SCAN", "place": "the sixth atomic layer of Si₀.₅Ge₀.₅", "sort": "in place of Si", "height_over_the_boundary_A": -7.9, "neighbours": "2 Ge at 2.39 to 2.43 Å and 2 Si at 2.40 Å", "replaces_atom": 45, "counts_as_the_interface": false, "energy_eV": {"r2SCAN": 0.69}, "raises_the_upper_ends_levels_against_the_lowers_by_eV": {"r2SCAN": -0.22}}, {"relaxed_in": "r2SCAN", "place": "the third atomic layer of Si₀.₅Ge₀.₅", "sort": "in place of Ge", "height_over_the_boundary_A": -3.8, "neighbours": "2 Si at 2.38 Å and 2 Ge at 2.44 to 2.73 Å", "replaces_atom": 77, "counts_as_the_interface": true, "energy_eV": {"r2SCAN": 0.33, "HSE06": 0.36}, "electron_barrier_shift_eV": {"r2SCAN": 0.12, "HSE06": 0.19}}, {"relaxed_in": "r2SCAN", "place": "the second atomic layer of Si₀.₅Ge₀.₅", "sort": "in place of Si", "height_over_the_boundary_A": -1.8, "neighbours": "2 Si at 2.33 to 2.48 Å, 2 Ge at 2.46 to 2.49 Å and 1 Ti at 2.68 Å", "replaces_atom": 80, "counts_as_the_interface": true, "energy_eV": {"r2SCAN": 0.05, "HSE06": 0.09}, "electron_barrier_shift_eV": {"r2SCAN": 0.12, "HSE06": 0.18}}, {"relaxed_in": "r2SCAN", "place": "the second atomic layer of Si₀.₅Ge₀.₅", "sort": "in place of Si", "height_over_the_boundary_A": -1.4, "neighbours": "1 Si at 2.45 Å, 2 Ge at 2.63 to 2.74 Å and 2 Ti at 2.81 to 2.82 Å", "replaces_atom": 73, "counts_as_the_interface": true, "energy_eV": {"r2SCAN": 0.0, "HSE06": 0.0}, "electron_barrier_shift_eV": {"r2SCAN": 0.07, "HSE06": 0.08}}, {"relaxed_in": "r2SCAN", "place": "the second atomic layer of Si₀.₅Ge₀.₅", "sort": "in place of Ge", "height_over_the_boundary_A": -1.2, "neighbours": "2 Si at 2.44 to 2.65 Å, 2 Ge at 2.54 to 2.80 Å and 1 Ti at 2.72 Å", "replaces_atom": 82, "counts_as_the_interface": true, "energy_eV": {"r2SCAN": 0.13}, "electron_barrier_shift_eV": {"r2SCAN": -0.02}}, {"relaxed_in": "r2SCAN", "place": "the first atomic layer of Si₀.₅Ge₀.₅", "sort": "in place of Ge", "height_over_the_boundary_A": -0.8, "neighbours": "3 Si at 2.41 to 2.57 Å, 1 Ge at 2.47 Å and 3 Ti at 2.82 to 3.13 Å", "replaces_atom": 74, "counts_as_the_interface": true, "energy_eV": {"r2SCAN": 0.17}, "electron_barrier_shift_eV": {"r2SCAN": 0.03}}, {"relaxed_in": "r2SCAN", "place": "the interior of Ti₅Si₃", "sort": "as an interstitial", "height_over_the_boundary_A": 7.1, "neighbours": "6 Ti at 2.52 to 2.55 Å", "counts_as_the_interface": false, "energy_eV": {"r2SCAN": -0.06}}, {"relaxed_in": "r2SCAN", "place": "the interior of Ti₅Si₃", "sort": "in place of Si", "height_over_the_boundary_A": 8.5, "neighbours": "9 Ti at 2.73 to 2.84 Å", "replaces_atom": 112, "counts_as_the_interface": false, "energy_eV": {"r2SCAN": 0.96, "HSE06": 1.04}}], "change_in_an_electrons_potential_energy": {"about": "In r²SCAN, with the dopant on that lowest site: the median over the other atoms in slices of 4 Å, against the deep atoms of Si₀.₅Ge₀.₅.", "height_over_the_boundary_A": [-30, -27, -23, -18, -14, -11, -6, -2, 2, 6, 10, 14], "eV": [0.0, 0.0, 0.0, 0.0, 0.0, 0.0, 0.0, -0.02, -0.06, -0.06, -0.07, -0.07]}, "structures": {"about": "Cartesian positions in Å, both relaxed in r²SCAN. The doped one has the lowest site at the interface, and began from PET-MAD's relaxed structure. Atoms count from 1.", "cell": [[3.9236, 6.7959, 0.0], [-7.8472, 0.0, 0.0], [0.0, 0.0, 60.7639]], "boundary_z": 38.28, "held_atoms": [1, 2, 3, 4, 13, 14, 15, 16, 25, 26, 27, 28, 131, 132, 133, 134, 135, 136, 137, 138], "clean": ["Si -3.925 4.602 8.063", "Ge -1.963 3.435 8.769", "Ge -1.963 1.110 8.037", "Si -0.001 0.017 8.863", "Si 0.001 0.054 11.219", "Ge -1.961 5.701 11.991", "Ge -1.964 3.386 11.210", "Si -0.003 2.272 12.037", "Si 0.000 2.311 14.403", "Ge -5.886 1.172 15.193", "Ge -1.965 5.651 14.429", "Si -0.003 4.526 15.238", "Si -0.001 4.602 8.062", "Ge 1.960 3.435 8.769", "Ge -5.887 1.110 8.037", "Si -3.925 0.017 8.862", "Si -3.923 0.054 11.218", "Ge 1.962 5.701 11.991", "Ge -5.888 3.386 11.210", "Si -3.927 2.272 12.035", "Si -3.924 2.310 14.402", "Ge -1.963 1.172 15.194", "Ge 1.958 5.651 14.429", "Si -3.927 4.526 15.235", "H -3.925 4.667 6.569", "H -1.963 1.046 6.500", "H -0.001 4.667 6.569", "H -5.888 1.046 6.500", "Si -0.001 4.568 17.606", "Ge 1.962 3.433 18.399", "Ge -5.889 1.119 17.632", "Si -0.004 6.786 18.439", "Si -3.925 0.032 20.810", "Ge 1.962 5.694 21.603", "Ge -5.888 3.380 20.836", "Si -3.928 2.251 21.643", "Si -3.925 2.294 24.014", "Ge -1.960 1.160 24.802", "Ge 1.960 5.640 24.041", "Si -3.930 4.511 24.857", "Si -3.928 4.553 27.234", "Ge -1.956 3.418 28.010", "Ge -1.960 1.107 27.238", "Si -3.928 6.778 28.063", "Si 0.001 0.027 30.443", "Ge -1.943 5.681 31.192", "Ge -1.951 3.361 30.449", "Si -0.014 2.236 31.330", "Si -3.924 4.567 17.602", "Ge -1.964 3.433 18.399", "Ge -1.966 1.119 17.632", "Si -3.928 6.785 18.433", "Si -0.001 0.031 20.802", "Ge -1.966 5.693 21.603", "Ge -1.967 3.380 20.836", "Si -0.005 2.250 21.631", "Si -0.002 2.292 23.998", "Ge -5.892 1.159 24.799", "Ge -1.970 5.639 24.042", "Si -0.005 4.508 24.833", "Si -0.001 4.550 27.199", "Ge 1.948 3.412 28.014", "Ge -5.897 1.105 27.233", "Si -0.007 6.773 28.014", "Si -3.925 0.025 30.373", "Ge 1.943 5.676 31.170", "Ge -5.909 3.349 30.455", "Si -3.924 2.236 31.218", "Si -0.021 2.264 33.738", "Ge -5.853 1.143 34.424", "Ge -1.909 5.637 33.627", "Si 0.007 4.500 34.562", "Si 0.105 4.795 36.967", "Ge -5.733 3.351 37.549", "Ge -5.653 0.936 36.883", "Si -3.915 2.264 33.576", "Ge -2.017 1.100 34.472", "Ge 1.905 5.627 33.595", "Si -3.932 4.529 34.270", "Si -3.913 4.677 36.593", "Ge -1.986 3.378 37.223", "Ge -2.347 0.851 36.961", "Si -0.076 0.141 37.522", "Ti -5.255 2.636 40.262", "Ti -1.227 0.363 40.229", "Ti -0.185 6.680 38.833", "Ti -3.491 4.781 39.179", "Ti -2.377 6.594 41.858", "Ti -2.340 3.151 41.785", "Ti 0.672 4.854 41.817", "Si -6.628 0.625 39.458", "Si -2.849 2.185 39.390", "Si 1.766 4.957 39.509", "Si 0.238 2.172 41.691", "Si -3.673 0.791 41.615", "Si -4.486 4.864 41.666", "Ti -1.328 0.348 42.931", "Ti -5.258 2.598 42.937", "Ti -0.344 3.162 44.219", "Ti -0.332 6.615 44.209", "Ti -3.324 4.878 44.217", "Si -6.806 0.755 44.251", "Si -2.872 2.215 44.225", "Si 1.743 4.875 44.243", "Si -1.313 4.951 40.336", "Ti -0.216 3.097 39.137", "Ti -5.260 2.613 45.488", "Ti -1.337 0.346 45.482", "Ti -2.333 6.601 46.741", "Ti -2.334 3.150 46.738", "Ti 0.657 4.875 46.744", "Si 0.196 2.221 46.737", "Si -3.729 0.731 46.738", "Si -4.404 4.877 46.739", "Ti -1.334 0.346 47.997", "Ti -5.255 2.608 50.495", "Ti -5.261 2.609 47.998", "Ti -1.335 0.343 50.497", "Ti -0.341 3.158 49.259", "Ti -0.341 6.595 49.258", "Ti -3.322 4.875 49.257", "Ti -2.324 6.590 51.761", "Ti -2.325 3.153 51.758", "Ti 0.651 4.871 51.759", "Si -6.793 0.735 49.250", "Si -2.866 2.221 49.243", "Si 1.731 4.875 49.248", "Si 0.204 2.212 51.788", "Si -3.722 0.736 51.789", "Si -4.403 4.874 51.788", "Ti -1.332 0.343 53.008", "Ti -5.255 2.608 53.008", "Ti -0.336 3.149 54.264", "Ti -0.336 6.598 54.264", "Ti -3.323 4.874 54.264", "Si -6.786 0.730 54.264", "Si -2.863 2.222 54.264", "Si 1.730 4.874 54.264"], "doped": ["Si -3.925 4.602 7.998", "Ge -1.963 3.435 8.704", "Ge -1.963 1.110 7.973", "Si -0.001 0.017 8.798", "Si 0.002 0.049 11.154", "Ge -1.960 5.694 11.926", "Ge -1.963 3.380 11.144", "Si -0.001 2.265 11.972", "Si 0.003 2.299 14.338", "Ge -5.883 1.160 15.129", "Ge -1.962 5.640 14.364", "Si 0.000 4.514 15.172", "Si -0.001 4.602 7.997", "Ge 1.960 3.435 8.704", "Ge -5.887 1.110 7.973", "Si -3.925 0.017 8.798", "Si -3.921 0.049 11.153", "Ge 1.964 5.694 11.926", "Ge -5.887 3.380 11.144", "Si -3.925 2.265 11.971", "Si -3.921 2.299 14.337", "Ge -1.960 1.160 15.129", "Ge 1.961 5.640 14.364", "Si -3.924 4.514 15.170", "H -3.925 4.667 6.505", "H -1.963 1.046 6.435", "H -0.001 4.667 6.504", "H -5.888 1.046 6.435", "Si 0.004 4.551 17.540", "Ge 1.965 3.416 18.334", "Ge -5.885 1.102 17.567", "Si 0.000 6.768 18.373", "Si -3.920 0.009 20.744", "Ge 1.967 5.670 21.539", "Ge -5.884 3.358 20.770", "Si -3.923 2.228 21.574", "Si -3.918 2.266 23.944", "Ge -1.955 1.131 24.735", "Ge 1.966 5.611 23.977", "Si -3.924 4.480 24.791", "Si -3.921 4.517 27.168", "Ge -1.950 3.381 27.947", "Ge -1.955 1.073 27.170", "Si -3.919 6.745 27.983", "Si 0.013 -0.008 30.356", "Ge -1.945 5.639 31.121", "Ge -1.944 3.317 30.387", "Si -0.005 2.188 31.264", "Si -3.920 4.551 17.538", "Ge -1.959 3.416 18.333", "Ge -1.962 1.102 17.567", "Si -3.924 6.768 18.369", "Si 0.004 0.008 20.738", "Ge -1.960 5.670 21.539", "Ge -1.962 3.358 20.769", "Si 0.000 2.227 21.567", "Si 0.004 2.265 23.934", "Ge -5.883 1.132 24.731", "Ge -1.963 5.611 23.978", "Si 0.002 4.480 24.771", "Si 0.005 4.517 27.140", "Ge 1.956 3.377 27.953", "Ge -5.886 1.073 27.164", "Si 0.000 6.740 27.955", "Si -3.919 -0.015 30.316", "Ge 1.964 5.645 31.093", "Ge -5.900 3.312 30.397", "Si -3.917 2.197 31.165", "Si -0.015 2.219 33.672", "Ge -5.846 1.088 34.355", "Ge -1.908 5.582 33.554", "Si 0.035 4.467 34.443", "Ga 0.130 4.818 36.868", "Ge -5.668 3.187 37.657", "Ge -5.664 0.778 36.797", "Si -3.906 2.221 33.529", "Ge -2.010 1.056 34.429", "Ge 1.933 5.594 33.513", "Si -3.928 4.483 34.242", "Si -3.938 4.581 36.583", "Ge -1.998 3.310 37.228", "Ge -2.350 0.776 36.922", "Si -0.083 0.075 37.494", "Ti -5.244 2.625 40.287", "Ti -1.228 0.355 40.241", "Ti -0.197 6.748 38.883", "Ti -3.508 4.744 39.166", "Ti -2.386 6.618 41.855", "Ti -2.319 3.171 41.790", "Ti 0.672 4.870 41.796", "Si -6.650 0.637 39.444", "Si -2.815 2.196 39.396", "Si 1.760 4.964 39.471", "Si 0.237 2.187 41.687", "Si -3.676 0.800 41.633", "Si -4.486 4.875 41.669", "Ti -1.325 0.361 42.933", "Ti -5.256 2.608 42.938", "Ti -0.341 3.169 44.219", "Ti -0.333 6.623 44.213", "Ti -3.332 4.888 44.220", "Si -6.804 0.765 44.256", "Si -2.871 2.225 44.225", "Si 1.741 4.884 44.237", "Si -1.328 4.989 40.325", "Ti -0.204 3.166 39.127", "Ti -5.258 2.622 45.492", "Ti -1.337 0.355 45.483", "Ti -2.333 6.609 46.743", "Ti -2.333 3.157 46.739", "Ti 0.657 4.883 46.743", "Si 0.195 2.229 46.738", "Si -3.729 0.738 46.740", "Si -4.402 4.885 46.742", "Ti -1.334 0.353 47.998", "Ti -5.255 2.611 50.495", "Ti -5.261 2.615 48.000", "Ti -1.335 0.346 50.497", "Ti -0.341 3.163 49.259", "Ti -0.341 6.600 49.258", "Ti -3.323 4.879 49.258", "Ti -2.325 6.593 51.761", "Ti -2.325 3.156 51.760", "Ti 0.651 4.873 51.760", "Si -6.793 0.739 49.251", "Si -2.866 2.226 49.245", "Si 1.730 4.880 49.248", "Si 0.204 2.213 51.788", "Si -3.722 0.738 51.789", "Si -4.403 4.875 51.788", "Ti -1.332 0.343 53.008", "Ti -5.255 2.608 53.008", "Ti -0.336 3.149 54.264", "Ti -0.336 6.598 54.264", "Ti -3.323 4.874 54.264", "Si -6.786 0.730 54.264", "Si -2.863 2.222 54.264", "Si 1.730 4.874 54.264"]}, "notes_on_the_results": {"warnings": ["On some of the other sites r²SCAN's Fermi level reaches a band edge, which limits their shifts.", "Inside Ti₅Si₃, r²SCAN puts Ga 1.02 eV lower as an interstitial, so the main value from there isn't counted from its lowest site."]}, "run_times": ["r²SCAN relaxation in our DFT code, 33 runs (138 to 139 atoms): 219 to 559 s each on 16 vCPUs (AMD EPYC, Intel Xeon).", "search of the dopant's sites with the learned potential PET-MAD (138 atoms): 493 s on 16 vCPUs (Intel Xeon).", "r²SCAN single point in our DFT code, 30 runs (2 to 139 atoms): 5 to 675 s each on 16 vCPUs (AMD EPYC).", "HSE06 single point in our DFT code, 6 runs (138 atoms): 350 to 594 s each on 60 vCPUs (AMD EPYC, Intel Xeon).", "HSE06 single point in our DFT code, 6 runs (138 atoms): 309 to 346 s each on 32 vCPUs (AMD EPYC).", "HSE06 single point in our DFT code, 2 runs (2 atoms): 6 to 7 s each on 16 vCPUs (AMD EPYC).", "r²SCAN relaxation in our DFT code, 3 runs (414 atoms): 837 to 1,321 s each on 32 vCPUs (AMD EPYC).", "r²SCAN single point in our DFT code, 4 runs (414 atoms): 436 to 1,197 s each on 60 vCPUs (AMD EPYC, Intel Xeon).", "run in our DFT code that needed a larger machine (414 atoms): 888 s on 32 vCPUs (AMD EPYC).", "r²SCAN relaxation in our DFT code (414 atoms): 868 s on 60 vCPUs (Intel Xeon).", "r²SCAN band edges of a bulk crystal in our DFT code, 2 runs (4 atoms): 8 to 9 s each on 16 vCPUs (AMD EPYC).", "HSE06 band edges of a bulk crystal in our DFT code (4 atoms): 20 s on 16 vCPUs (AMD EPYC)."]}